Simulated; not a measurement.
{"formula": "BaCO3", "space_group": "Pmmn", "property": "point defect", "of": {"defect": "interstitial Li"}, "method": {"name": "r²SCAN supercell at one k-point, searched from several starting structures in PBEsol, corrected for its size, and set against HSE06's band edges", "program": "VASP 6.6.1, with our DFT code for the band edges and the permittivity, and pydefect 0.10.1 for the correction"}, "notes": ["Charges from +1 to −1 were calculated, in a supercell of 80 atoms whose images lie 10.8 Å apart. There, at one mean-value k-point, away from Γ, VASP relaxed seven defect structures with PBEsol, and then, with r²SCAN, the best at each charge that the defect held. A relaxation stops, often at its first step in the second functional, once it is predicted to gain under 4 meV more in the first or 8 meV in the second, and that gain is counted. One that runs out of steps may have up to 50 meV left. The size correction (after Kumagai and Oba) uses a static permittivity of 10.7 to 15.8 by axis.", "Only its likeliest places were calculated, so a lower one may have been missed. Only the nearest neighbours are listed, so longer bonds may be left out. HSE06 often makes so wide a gap too narrow, by a few tenths of an eV or, in the widest, by over 2 eV, so levels may lie further from one edge or both than is given, and one just inside the true gap may be missed. The edges' error also passes into the formation energies of charged states, and of those with a shallow or localised carrier.", "The remaining notes are on the crystal's structure and ground state.", "The gap in r²SCAN is typically 20 to 30% too narrow, by our tests."], "caution": "Some of these results are doubtful; see the notes after them.", "values": {"host_band_gap_eV": 6.47, "stable_charges": [1, 0], "further_charges_may_be_stable": true, "transition_levels": [{"charges": "+1/0", "above_valence_band_eV": 4.74, "below_conduction_band_eV": 1.73}], "formation_energy_with_fermi_level_at_valence_band_top_eV": {"+1": -1.72, "0": 3.02}, "formation_energy_with_fermi_level_in_mid_gap_eV": 1.52, "growth_for_these_energies": {"favours_the_defect": "most", "chemical_potentials_from_elements_at_0_K_eV": {"Li": -1.35}, "in_equilibrium_with": ["elemental C", "solid BaO from the Materials Project", "solid Li₂O from the Materials Project"]}, "unpaired_electrons": {"+1": 0, "0": 1}, "capture_of_a_carrier": {"charge_before": 0, "captures": "hole", "zero_phonon_line_eV": 4.74, "relaxation_energy_eV": 2.2, "mean_phonon_energy_meV": 95, "huang_rhys_factor": 23.1, "classical_barrier_to_nonradiative_capture_eV": 0.74, "emission_peak_if_radiative_eV": 2.55, "emission_width_at_300_K_eV": 1.1}}, "structure": {"origin_choice": 2, "cell": {"a": 5.188, "b": 5.539, "c": 4.627}, "sites": [["Ba", "2a", 0.25, 0.25, 0.1226], ["C", "2b", 0.25, 0.75, 0.4952], ["O", "2b", 0.25, 0.75, 0.216], ["O", "4e", 0.25, 0.5486, 0.6342]], "relaxed_in": "r²SCAN", "starting_structure": "a calculated one from the Materials Cloud three-dimensional crystals database, as copied in the data set Massive Atomic Diversity"}, "ground_state": {"method": "r²SCAN", "program": "our DFT code", "energy_above_hull_meV_per_atom": 47, "magnetic_order": "none"}, "notes_on_the_results": {"notes": ["Aligned by the mean electrostatic potential, HSE06's valence-band top lies 0.89 eV below r²SCAN's, and its conduction-band bottom 0.40 eV above r²SCAN's, whose gap is 5.19 eV with the supercell's settings. Unless it is said below, a deep level stays put while those edges move, so its depth changes by that edge's shift.", "At a charge of +1, it has 3 O at 1.77 to 1.88 Å and 1 C at 2.04 Å. At a charge of 0, with one unpaired electron and 52% of the atoms' spin on one C, it has 5 O at 1.89 to 2.17 Å and 1 C at 1.95 Å. At a charge of −1, it has 5 O at 1.84 to 2.00 Å and 1 C at 1.96 Å.", "From its element at 0 K, whatever else that would form, it costs 1.35 eV less.", "At a charge of 0 the defect can capture a hole from the valence-band top, which frees 4.74 eV. The atoms then move, by 3.5 amu^½ Å in mass-weighted distance, and give 2.20 eV to phonons, so the emission peaks at 2.55 eV. Of that relaxation, 0.40 eV is the correction for the cell's size, mostly for the ions' polarisation beyond it. The motion and its forces are only those within the cell. By the forces that set off that motion, the phonons' mean energy is 95 meV, and so the Huang–Rhys factor is 23. That makes the band 1.07 eV wide at half its height in the cold, and 1.10 eV at 300 K. The two states' parabolas cross 0.74 eV up, which is the classical barrier to capture without light. Any error in HSE06's gap passes into these energies. Stiff modes rule the phonons' mean energy, so the Huang–Rhys factor is a lower bound. The hole is taken from its band's edge, though by this method it first traps itself in this crystal, by 0.76 eV, which would lower the zero-phonon line by as much. In our tests in GaN, this method's emission peaks were 0.15 to 0.9 eV too low.", "At a charge of −1 the defect has more electrons than its kind usually holds. The extra electrons may be trapped on the host's atoms beside it, and no run shows whether they would be lower if trapped far away.", "A charge more negative than 0 would be unusual for this defect, and isn't counted. Whether a charge more negative than 0 is stable isn't known, since that turns on an energy that this method can't give.", "These numbers aren't settled, and are only for information. With the Fermi level at the valence-band top, the formation energy came out at 8.01 eV at a charge of −1. Counted from the valence-band top, the runs put the level (0/−1) at 4.98 eV.", "O₂ is taken as no richer than at 1000 K and 1 bar, and all else is at 0 K. With the Fermi level less than 1.72 eV above the valence-band top its energy is below zero, so it would form until it had pushed the Fermi level back.", "The remaining notes are on the crystal's structure and ground state.", "The crystal lies 47 meV per atom above another structure of this formula, a measured one (COD 9013804) in space group Pnma."], "on_the_method": {"known_error": "This sort of defect wasn't checked systematically, but donors' levels deeper than 0.1 eV were 0.4 eV from measured ones on average, and anion vacancies' 0.6 eV; formation energies were 0.5 eV off for Schottky and Frenkel pairs, nearly all in halides, and a like calculation of neutral oxygen vacancies was 0.8 eV off."}}, "run_times": {"this_property": ["Our DFT code, r²SCAN single point (10 atoms, 72 k-points): 6 s on 4 vCPUs (AMD EPYC).", "Our DFT code, HSE06 single point with band energies (10 atoms, 36 k-points, bands at 4 k-points): 25 s on 16 vCPUs (AMD EPYC).", "Our DFT code, r²SCAN single point with band energies (10 atoms, 192 k-points, bands at 4 k-points): 10 s on 4 vCPUs (AMD EPYC).", "Our DFT code, r²SCAN DFPT Γ-point phonons, permittivity and Born charges with their ground state (10 atoms, 72 k-points, further k-points of its own for the field's response): 20 s on 16 vCPUs (AMD EPYC).", "pydefect, finite-size charge corrections, 9 runs: 2 to 3 s each on 4 vCPUs (AMD EPYC), summing to 20 s.", "Its runs, timed or not, include those on the perfect crystal, and any on an element, but not those behind its hull of competing phases."]}}